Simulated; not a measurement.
{"formula": "MgGaAlTe2Se2", "space_group": "P1", "property": "Seebeck coefficient against doping and temperature", "of": {"carriers": "holes"}, "method": {"name": "Boltzmann equation at a constant relaxation time, on HSE06's bands with spin–orbit coupling, as our own script fitted them to its levels and r²SCAN's", "program": "The DFT code and BoltzTraP2 26.3.1", "known_error": "In our only tests with gaps over 1 eV in r²SCAN, on three oxides and TiCoSb, whose gaps reach 2.2 eV, it fell short of all 14 measured coefficients, typically by a third."}, "notes": ["BoltzTraP2 interpolated the bands from 608 k-points that symmetry leaves distinct, and misses further points near the edges by about 1 meV.", "Each mass is that of one parabolic band with as many holes and the same conductivity or Seebeck coefficient.", "The values without an axis are for grains of all orientations side by side. In so low a symmetry the axes are the conductivity's principal ones, which are found anew at each doping and temperature.", "While one sign of carrier conducts, the coefficient depends on how the relaxation time changes with energy, and not on its length. The second set of values has scattering in proportion to the density of states, which in doped crystals missed measurements by more, nearly always falling short, and sometimes had the wrong sign.", "The highest power factor is sought among the dopings of 10¹⁷ to 10²¹ per cm³ that give the coefficient the carriers' own sign, and leave the Fermi level within 0.5 eV of the gap.", "Doping only moves the Fermi level in the static crystal's bands, which is crude at 10²¹ per cm³. Phonon drag and polarons are left out, and whether the crystal can be so doped or so heated isn't calculated.", "The remaining notes are on the crystal's structure and ground state.", "The gap in r²SCAN+rVV10 is typically 20 to 30% too narrow, by our tests."], "structure": {"cell": {"a": 5.929, "b": 5.993, "c": 6.935, "alpha": 114.31, "beta": 114.51, "gamma": 90.22}, "sites": [["Mg", "1a", 0, 0, 0], ["Ga", "1a", 0.5007, 0.4612, 0.0058], ["Al", "1a", 0.7255, 0.2263, 0.5034], ["Te", "1a", 0.1303, 0.5826, 0.7235], ["Te", "1a", 0.8858, 0.8428, 0.2822], ["Se", "1a", 0.3891, 0.3687, 0.2694], ["Se", "1a", 0.5996, 0.1052, 0.7407]], "relaxed_in": "r²SCAN+rVV10", "starting_structure": "a calculated one from the Open Quantum Materials Database"}, "values": {"net_doping_per_cm3": [1e+18, 1e+19, 1e+20, 1e+21], "seebeck_coefficient_microvolt_per_K": {"300 K": [593, 396, 208, 73], "600 K": [695, 497, 302, 130], "900 K": [746, 548, 351, 164]}, "seebeck_coefficient_with_scattering_by_density_of_states_microvolt_per_K": {"300 K": [517, 321, 143, 17], "600 K": [622, 424, 231, 69], "900 K": [686, 488, 292, 117]}, "seebeck_coefficient_by_axis_microvolt_per_K": {"best conducting": {"300 K": [588, 390, 202, 63], "600 K": [684, 486, 291, 122], "900 K": [738, 539, 342, 157]}, "second": {"300 K": [602, 405, 223, 91], "600 K": [714, 516, 321, 143], "900 K": [761, 562, 365, 173]}, "third": {"300 K": [646, 449, 262, 111], "600 K": [750, 552, 354, 159], "900 K": [783, 585, 386, 186]}}, "conductivity_over_relaxation_time_1e18_per_ohm_m_s": {"300 K": [0.03, 0.29, 2.8, 20], "600 K": [0.022, 0.22, 2.1, 17], "900 K": [0.017, 0.17, 1.7, 14]}, "conductivity_over_relaxation_time_by_axis_1e18_per_ohm_m_s": {"best conducting": {"300 K": [0.07, 0.69, 6.5, 41], "600 K": [0.048, 0.47, 4.6, 34], "900 K": [0.035, 0.35, 3.4, 29]}, "second": {"300 K": [0.015, 0.15, 1.4, 13], "600 K": [0.012, 0.12, 1.2, 11], "900 K": [0.011, 0.11, 1.0, 9.4]}, "third": {"300 K": [0.0041, 0.041, 0.43, 5.4], "600 K": [0.0049, 0.049, 0.49, 5.0], "900 K": [0.0047, 0.047, 0.47, 4.5]}}, "fermi_level_below_the_valence_band_top_eV": {"300 K": [-0.11, -0.05, 0.01, 0.13], "600 K": [-0.29, -0.17, -0.05, 0.1], "900 K": [-0.5, -0.32, -0.14, 0.06]}, "conductivity_mass_in_electron_masses": {"300 K": [0.95, 0.96, 1.0, 1.4], "600 K": [1.3, 1.3, 1.3, 1.7], "900 K": [1.7, 1.7, 1.7, 2.0]}, "seebeck_mass_in_electron_masses": {"300 K": [2.2, 2.2, 2.2, 2.5], "600 K": [2.4, 2.4, 2.4, 2.5], "900 K": [2.4, 2.4, 2.4, 2.3]}, "highest_power_factor_over_relaxation_time_1e10_W_per_m_K2_s": {"300 K": 13, "600 K": 30, "900 K": 38}, "doping_at_that_power_factor_per_cm3": {"300 K": 2e+20, "600 K": 6e+20, "900 K": 8e+20}, "seebeck_coefficient_at_that_power_factor_microvolt_per_K": {"300 K": 148, "600 K": 160, "900 K": 179}, "gap_of_these_bands_eV": 2.53}, "ground_state": {"method": "r²SCAN+rVV10", "program": "dft", "energy_above_hull_meV_per_atom": 45, "magnetic_order": "none"}, "notes_on_the_results": {"notes": ["The bands are r²SCAN's, corrected by a fit to HSE06's own levels at 46 k-points. Near the edges the fit misses a point that is left out of it by about 3 meV, on average.", "The bands have a gap of 2.53 eV, against a gap of 2.09 eV in r²SCAN with spin–orbit coupling.", "Within 0.3 eV of their top, the valence bands have maxima at Γ (one valley), at the zone-boundary point k = (0.5, −0.5, 0) (one valley, 0.12 eV lower), at Γ (one valley, 0.15 eV lower) and at the zone-boundary point k = (0.5, 0.5, −0.5) (one valley, 0.17 eV lower). Here k is in the reciprocal axes of the conventional cell. Valleys with a barrier of under 15 meV between them count as one."]}, "run_times": {"this_property": ["r²SCAN single point (7 atoms, 4×4×4 k-mesh): 14 s on 4 vCPUs (AMD EPYC).", "r²SCAN single point (7 atoms, 240 k-points): 19 s on 16 vCPUs (AMD EPYC).", "r²SCAN single point with band energies (7 atoms, 4×4×4 k-mesh, bands at 197 k-points): 20 s on 16 vCPUs (AMD EPYC).", "r²SCAN single point with band energies (7 atoms, 4×4×4 k-mesh, bands at 52 k-points): 21 s on 4 vCPUs (AMD EPYC).", "r²SCAN+SOC single point with band energies, 8 runs (7 atoms, 4×4×4 k-mesh): from 25 s (bands at 14 k-points) to 71 s (bands at 152 k-points) on 16 vCPUs (Intel Xeon), summing to 5.3 min.", "Gaussian-process model of a hybrid's correction to the bands, 3 runs: 3 s each on 4 vCPUs (AMD EPYC), summing to 9 s.", "HSE06+SOC single point with band energies, 2 runs (7 atoms, 3×3×3 k-mesh, light settings): 92 s (bands at 14 k-points) and 2.5 min (bands at 18 k-points) on 16 vCPUs (Intel Xeon).", "BoltzTraP2, band interpolation and Boltzmann transport (7 atoms, 14 bands, 608 irreducible k-points): 23 s on 4 vCPUs (AMD EPYC).", "BoltzTraP2, band interpolation and search for valleys (7 atoms, 14 bands, 608 irreducible k-points): 11 s on 4 vCPUs (AMD EPYC).", "Together these used 2.8 vCPU-hours."]}}